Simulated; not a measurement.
{"formula": "NaBaP3O9", "space_group": "P2_12_12_1", "property": "relaxed structure and ground state", "method": {"name": "r²SCANh", "program": "dft", "in_general": "The crystal is relaxed with density functional theory in a plane-wave PAW code, using r²SCANh, a hybrid of r²SCAN with a tenth of exact exchange, with spin. DFT starts from a learned potential's guess (PET-MAD or PET-OMat) where that lies near the starting structure, and from the starting structure too where the guess goes far. A few collinear magnetic orders are tried wherever a moment survives, and the relaxation keeps the starting symmetry unless such an order lowers it. All this is at 0 K, for perfectly ordered crystals, without zero-point energy, spin–orbit coupling, a Hubbard U or long-range dispersion forces. Here r²SCAN relaxes each crystal first and searches its magnetic orders. r²SCANh then relaxes it again on a coarser k-mesh, and its energy is corrected to the usual mesh by the change that r²SCAN shows between the two. That leaves an error of about 2 meV per atom in an insulator, and up to 20 in a metal. Where both functionals give a crystal no moments and a gap of over 0.15 eV, and r²SCAN shows that the coarser mesh displaces its structure, that is corrected in the same way."}, "values": {"volume_Å3_per_atom": 14.03, "density_g_per_cm3": 3.36, "formation_energy_eV_per_atom": -2.651, "band_gap_eV": 7.28, "least_direct_gap_eV": 7.28, "magnetic_order": "none"}, "structure": {"cell": {"a": 5.769, "b": 11.071, "c": 12.3}, "sites": [["Na", "4a", 0.1015, 0.0247, 0.3647], ["Ba", "4a", 0.0964, 0.3925, 0.4178], ["P", "4a", 0.0894, 0.2994, 0.6854], ["P", "4a", 0.1024, 0.651, 0.6441], ["P", "4a", 0.1147, 0.9118, 0.6292], ["O", "4a", 0.0105, 0.0612, 0.9272], ["O", "4a", 0.021, 0.9981, 0.548], ["O", "4a", 0.0831, 0.1805, 0.7592], ["O", "4a", 0.0805, 0.4022, 0.7765], ["O", "4a", 0.1074, 0.7782, 0.5808], ["O", "4a", 0.1222, 0.8037, 0.8846], ["O", "4a", 0.1585, 0.0616, 0.1805], ["O", "4a", 0.1695, 0.3748, 0.1945], ["O", "4a", 0.1854, 0.6934, 0.1273]], "relaxed_in": "r²SCANh", "starting_structure": "a measured one from the Crystallography Open Database", "before_relaxation": {"space_group": "P2_12_12_1", "cell": {"a": 5.785, "b": 11.055, "c": 12.278}, "sites": [["Na", "4a", 0.1016, 0.0236, 0.3643], ["Ba", "4a", 0.0985, 0.392, 0.4193], ["P", "4a", 0.0905, 0.2992, 0.6863], ["P", "4a", 0.1043, 0.6526, 0.6424], ["P", "4a", 0.1152, 0.9134, 0.629], ["O", "4a", 0.0069, 0.0623, 0.9303], ["O", "4a", 0.0216, 0.9992, 0.5478], ["O", "4a", 0.0799, 0.1804, 0.7622], ["O", "4a", 0.085, 0.4043, 0.7769], ["O", "4a", 0.1114, 0.7794, 0.5791], ["O", "4a", 0.1168, 0.8027, 0.8846], ["O", "4a", 0.1548, 0.0595, 0.1807], ["O", "4a", 0.1622, 0.3703, 0.1937], ["O", "4a", 0.18, 0.6929, 0.1306]]}}, "measured": ["Measured at an unlisted temperature: a = 5.785 Å, b = 11.055 Å and c = 12.278 Å (Martin and Mitschler, Acta Crystallographica B 28, 2348, 1972; COD 2107409). The relaxed volume is 0.1% larger. In the measured cell, the relaxed fractional coordinates put every atom within 0.07 Å of its measured place."], "notes_on_the_results": {"notes": ["Relaxed NaBaP₃O₉: space group P2_12_12_1, 56 atoms in the primitive cell, 14.03 Å³ per atom, 3.36 g/cm³", "Neighbours: Na has 6 O at 2.32 to 2.55 Å [NaO₆ octahedron, angles 72 to 114°; 1 more O at 3.19 Å]. Ba has 8 O at 2.67 to 3.02 Å [1 more O at 3.41 Å]. P1, P2 and P3 have 4 O at 1.48 to 1.63 Å. O1, O2, O7 and O8 have 1 P at 1.48 Å, 1 Na at 2.32 to 2.55 Å and 1 Ba at 2.67 to 2.79 Å. O3, O4 and O5 have 2 P at 1.60 to 1.63 Å (125 to 129° apart). O6 and O9 have 1 P at 1.48 to 1.49 Å, 1 Na at 2.49 to 2.50 Å and 2 Ba at 2.74 to 3.02 Å. The shortest Na–Ba distance is 3.94 Å.", "Formation energy: −2.651 eV per atom, from bcc Na (space group Im-3m), bcc Ba (space group Im-3m), black P (space group Cmce; measured enthalpies usually start from red P or else from white P, which lies higher) and O₂ molecules.", "Magnetism: no moments.", "r²SCAN had relaxed the crystal to 14.08 Å³ per atom.", "Band gap (r²SCANh): 7.28 eV, direct, at Γ. The valence bands are as high at a point near k = (0.38, 0.17, 0.06), to within 0.01 eV. On this structure r²SCAN's gap is 6.37 eV, and direct. Here k is in the reciprocal axes of the conventional cell."]}, "run_times": {"this_calculation": ["The learned potential PET-MAD, first guess at the structure, which DFT may not use (56 atoms): 19 s on 4 vCPUs (AMD EPYC).", "r²SCAN single point, 3 runs (56 atoms): from 25 s (12 k-points, spin-polarised) to 26 s (60 k-points) on 16 vCPUs (AMD EPYC), summing to 77 s.", "r²SCAN single point (56 atoms, 4 k-points): 14 s on 4 vCPUs (Intel Xeon).", "r²SCAN relaxation (56 atoms, 12 k-points, 7 steps): 28 s on 16 vCPUs (AMD EPYC).", "r²SCANh relaxation (56 atoms, 4 k-points, 8 steps): 2.7 min on 16 vCPUs (Intel Xeon).", "r²SCAN single point with band energies, 2 runs (56 atoms, 12 k-points): 27 s (bands at 22 k-points) and 54 s (bands at 51 k-points) on 16 vCPUs (AMD EPYC).", "r²SCANh single point with band energies (56 atoms, 8 k-points, bands at 1 k-point): 72 s on 32 vCPUs (Intel Xeon).", "Together these used 2.2 vCPU-hours."]}}